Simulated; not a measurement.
{"series": "Ions by the loss of Br from GaBrX2, in the gas", "what_changes": "the ligand X", "about": "These values are gathered from the members' own records, and the series may have further members that aren't given here. A pair of members is compared in the methods that have both. The methods disagree on it if two put it in opposite orders, each by more than any stated margin, and it's otherwise too close to tell if one is within that margin. Signs are counted likewise. A percentage is null where the mean size is within the margin. Agreement between methods doesn't show that they're right.", "quantities": [{"quantity": "the threshold at 0 K of dissociative attachment, with the electron on what is lost, in eV", "methods_and_checks": ["A threshold is the least energy that an electron has to bring for the parts at rest, with no barrier or resonance calculated, and a negative one means that the step gives out energy. Single points in PySCF, in a triple-zeta basis with diffuse functions (quadruple zeta for CCSD(T)), on ωB97X-D3(BJ) structures, with a shared spin–orbit shift and, unless the value is vertical, zero-point energy. A member may never have been made. Each ion has the lowest form that any start reached. Other isomers weren't searched for, and may lie lower. Thresholds of attachment aren't checked against measurements."], "members": [{"member": "e⁻ + GaH2Br → GaH2 + Br⁻ (X = H)", "ωB97M-V": 0.66, "PBE0-D3(BJ)": 0.69, "r²SCAN-D4": 0.65, "B2GP-PLYP-D3(BJ)": 0.74, "CCSD(T)": 0.7}, {"member": "e⁻ + GaMe2Br → GaMe2 + Br⁻ (X = Me)", "ωB97M-V": 0.82, "PBE0-D3(BJ)": 0.84, "r²SCAN-D4": 0.8, "B2GP-PLYP-D3(BJ)": 0.9, "CCSD(T)": 0.88}, {"member": "e⁻ + GaF2Br → GaF2 + Br⁻ (X = F)", "ωB97M-V": 0.23, "PBE0-D3(BJ)": 0.26, "r²SCAN-D4": 0.22, "B2GP-PLYP-D3(BJ)": 0.32, "CCSD(T)": 0.34}, {"member": "e⁻ + GaCl2Br → GaCl2 + Br⁻ (X = Cl)", "ωB97M-V": 0.23, "PBE0-D3(BJ)": 0.25, "r²SCAN-D4": 0.21, "B2GP-PLYP-D3(BJ)": 0.32, "CCSD(T)": 0.32}], "agreement": {"margin": 0.05, "all methods": {"on_each_member's_sign": {"agree": 4, "disagree": 0}, "on_each_pair's_order": {"agree": 5, "disagree": 0, "too_close_to_tell": 1}}, "PBE0-D3(BJ) against ωB97M-V": {"on_each_member's_sign": {"agree": 4, "disagree": 0}, "on_each_pair's_order": {"agree": 5, "disagree": 0, "too_close_to_tell": 1}, "mean_difference": 0.025, "mean_absolute_difference_as_percent_of_the_mean_size": 5.2, "mean_absolute_difference_in_changes_between_members_as_percent_of_their_mean_size": 1.8}, "r²SCAN-D4 against ωB97M-V": {"on_each_member's_sign": {"agree": 4, "disagree": 0}, "on_each_pair's_order": {"agree": 5, "disagree": 0, "too_close_to_tell": 1}, "mean_difference": -0.015, "mean_absolute_difference_as_percent_of_the_mean_size": 3.1, "mean_absolute_difference_in_changes_between_members_as_percent_of_their_mean_size": 1.8}, "B2GP-PLYP-D3(BJ) against ωB97M-V": {"on_each_member's_sign": {"agree": 4, "disagree": 0}, "on_each_pair's_order": {"agree": 5, "disagree": 0, "too_close_to_tell": 1}, "mean_difference": 0.085, "mean_absolute_difference_as_percent_of_the_mean_size": 17.5, "mean_absolute_difference_in_changes_between_members_as_percent_of_their_mean_size": 1.8}, "CCSD(T) against ωB97M-V": {"on_each_member's_sign": {"agree": 4, "disagree": 0}, "on_each_pair's_order": {"agree": 5, "disagree": 0, "too_close_to_tell": 1}, "mean_difference": 0.075, "mean_absolute_difference_as_percent_of_the_mean_size": 15.5, "mean_absolute_difference_in_changes_between_members_as_percent_of_their_mean_size": 10.9}}}, {"quantity": "the threshold at 0 K of dissociative ionisation, in eV", "methods_and_checks": ["A threshold is the least energy that an electron has to bring for the parts at rest, with no barrier or resonance calculated, and a negative one means that the step gives out energy. Single points in PySCF, in a triple-zeta basis with diffuse functions (quadruple zeta for CCSD(T)), on ωB97X-D3(BJ) structures, with a shared spin–orbit shift and, unless the value is vertical, zero-point energy. A member may never have been made. Each ion has the lowest form that any start reached. Other isomers weren't searched for, and may lie lower. The check that follows covers only the members that are marked as within it. On 16 measured thresholds of dissociative ionisation (of halomethanes, three hydrides and three carbonyls), ωB97M-V is off by a mean of 0.25 eV (2.1%), which passes the limit of 3% that was set beforehand, as do its trends."], "members": [{"member": "e⁻ + GaH2Br → GaH2⁺ + Br + 2 e⁻ (X = H)", "ωB97M-V": 10.85, "PBE0-D3(BJ)": 10.99, "r²SCAN-D4": 11.14, "B2GP-PLYP-D3(BJ)": 10.93, "CCSD(T)": 10.96}, {"member": "e⁻ + GaMe2Br → GaMe2⁺ + Br + 2 e⁻ (X = Me)", "ωB97M-V": 9.94, "PBE0-D3(BJ)": 10.01, "r²SCAN-D4": 10.13, "B2GP-PLYP-D3(BJ)": 10.01, "CCSD(T)": 10.09}, {"member": "e⁻ + GaF2Br → GaF2⁺ + Br + 2 e⁻ (X = F)", "ωB97M-V": 12.72, "PBE0-D3(BJ)": 12.82, "r²SCAN-D4": 12.93, "B2GP-PLYP-D3(BJ)": 12.79, "CCSD(T)": 12.83}, {"member": "e⁻ + GaCl2Br → GaCl2⁺ + Br + 2 e⁻ (X = Cl)", "ωB97M-V": 11.59, "PBE0-D3(BJ)": 11.69, "r²SCAN-D4": 11.81, "B2GP-PLYP-D3(BJ)": 11.66, "CCSD(T)": 11.7}], "agreement": {"margin": 0.05, "all methods": {"on_each_member's_sign": {"agree": 4, "disagree": 0}, "on_each_pair's_order": {"agree": 6, "disagree": 0}}, "PBE0-D3(BJ) against ωB97M-V": {"on_each_member's_sign": {"agree": 4, "disagree": 0}, "on_each_pair's_order": {"agree": 6, "disagree": 0}, "mean_difference": 0.103, "mean_absolute_difference_as_percent_of_the_mean_size": 0.9, "mean_absolute_difference_in_changes_between_members_as_percent_of_their_mean_size": 2.3}, "r²SCAN-D4 against ωB97M-V": {"on_each_member's_sign": {"agree": 4, "disagree": 0}, "on_each_pair's_order": {"agree": 6, "disagree": 0}, "mean_difference": 0.228, "mean_absolute_difference_as_percent_of_the_mean_size": 2.0, "mean_absolute_difference_in_changes_between_members_as_percent_of_their_mean_size": 3.4}, "B2GP-PLYP-D3(BJ) against ωB97M-V": {"on_each_member's_sign": {"agree": 4, "disagree": 0}, "on_each_pair's_order": {"agree": 6, "disagree": 0}, "mean_difference": 0.0725, "mean_absolute_difference_as_percent_of_the_mean_size": 0.6, "mean_absolute_difference_in_changes_between_members_as_percent_of_their_mean_size": 0.3}, "CCSD(T) against ωB97M-V": {"on_each_member's_sign": {"agree": 4, "disagree": 0}, "on_each_pair's_order": {"agree": 6, "disagree": 0}, "mean_difference": 0.12, "mean_absolute_difference_as_percent_of_the_mean_size": 1.1, "mean_absolute_difference_in_changes_between_members_as_percent_of_their_mean_size": 1.3}}}, {"quantity": "the threshold at 0 K of dissociative attachment, with the electron on what remains, in eV", "methods_and_checks": ["A threshold is the least energy that an electron has to bring for the parts at rest, with no barrier or resonance calculated, and a negative one means that the step gives out energy. Single points in PySCF, in a triple-zeta basis with diffuse functions (quadruple zeta for CCSD(T)), on ωB97X-D3(BJ) structures, with a shared spin–orbit shift and, unless the value is vertical, zero-point energy. A member may never have been made. Each ion has the lowest form that any start reached. Other isomers weren't searched for, and may lie lower. Thresholds of attachment aren't checked against measurements."], "members": [{"member": "e⁻ + GaH2Br → GaH2⁻ + Br (X = H)", "ωB97M-V": 2.71, "PBE0-D3(BJ)": 2.83, "r²SCAN-D4": 2.88, "B2GP-PLYP-D3(BJ)": 2.9, "CCSD(T)": 2.77}, {"member": "e⁻ + GaMe2Br → GaMe2⁻ + Br (X = Me)", "ωB97M-V": 3.07, "PBE0-D3(BJ)": 3.22, "r²SCAN-D4": 3.24, "B2GP-PLYP-D3(BJ)": 3.2, "CCSD(T)": 3.09}, {"member": "e⁻ + GaF2Br → GaF2⁻ + Br (X = F)", "ωB97M-V": 0.53, "PBE0-D3(BJ)": 0.73, "r²SCAN-D4": 0.78, "B2GP-PLYP-D3(BJ)": 0.72, "CCSD(T)": 0.7}, {"member": "e⁻ + GaCl2Br → GaCl2⁻ + Br (X = Cl)", "ωB97M-V": 0.35, "PBE0-D3(BJ)": 0.54, "r²SCAN-D4": 0.59, "B2GP-PLYP-D3(BJ)": 0.52, "CCSD(T)": 0.48}], "agreement": {"margin": 0.05, "all methods": {"on_each_member's_sign": {"agree": 4, "disagree": 0}, "on_each_pair's_order": {"agree": 6, "disagree": 0}}, "PBE0-D3(BJ) against ωB97M-V": {"on_each_member's_sign": {"agree": 4, "disagree": 0}, "on_each_pair's_order": {"agree": 6, "disagree": 0}, "mean_difference": 0.165, "mean_absolute_difference_as_percent_of_the_mean_size": 9.9, "mean_absolute_difference_in_changes_between_members_as_percent_of_their_mean_size": 2.7}, "r²SCAN-D4 against ωB97M-V": {"on_each_member's_sign": {"agree": 4, "disagree": 0}, "on_each_pair's_order": {"agree": 6, "disagree": 0}, "mean_difference": 0.208, "mean_absolute_difference_as_percent_of_the_mean_size": 12.5, "mean_absolute_difference_in_changes_between_members_as_percent_of_their_mean_size": 3.0}, "B2GP-PLYP-D3(BJ) against ωB97M-V": {"on_each_member's_sign": {"agree": 4, "disagree": 0}, "on_each_pair's_order": {"agree": 6, "disagree": 0}, "mean_difference": 0.17, "mean_absolute_difference_as_percent_of_the_mean_size": 10.2, "mean_absolute_difference_in_changes_between_members_as_percent_of_their_mean_size": 1.9}, "CCSD(T) against ωB97M-V": {"on_each_member's_sign": {"agree": 4, "disagree": 0}, "on_each_pair's_order": {"agree": 6, "disagree": 0}, "mean_difference": 0.095, "mean_absolute_difference_as_percent_of_the_mean_size": 5.7, "mean_absolute_difference_in_changes_between_members_as_percent_of_their_mean_size": 5.0}}}]}